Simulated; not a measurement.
{"material": "amorphous C₉₅H₅ at 3.186 g/cm³", "nominal_atomic_percent": {"C": 95.0, "H": 5.0}, "how_its_cells_were_made": "Learned potentials (NEPs) cooled 6 melts of about 104 atoms (starting temperature 4000 K) at 35 to 560 K/ps, at the stated density. Of several coolings of each, the amorphous one of lowest energy was annealed by the learned potential PET-MAD. The amorphous ones were 6 from NEP89. VASP, in r²SCAN+rVV10 without spin, then relaxed each glass's atoms at 0 K. Springs hindered gas molecules from forming while it was hot. The density is an input. So fast a quench leaves far more dangling bonds than a real film has, and the composition may really crystallise or unmix.", "cell": "Number 4 of 6. One cell's values scatter about the glass's.", "atoms_in_the_cell": {"C": 97, "H": 4}, "structure": {"method": "A learned potential's quench, last relaxed in r²SCAN+rVV10 by our DFT code.", "cubic_cell_side_angstrom": 8.478, "positions_angstrom": {"C": [[1.42, 2.9, 2.05], [1.72, 3.93, 3.03], [0.53, 0.93, 0.16], [6.23, 6.51, 2.48], [4.3, 8.08, 5.1], [3.21, 4.75, 1.38], [4.3, 5.74, 1.07], [7.97, 5.04, 4.8], [1.69, 3.66, 4.5], [7.68, 2.47, 6.51], [3.0, 2.0, 3.7], [6.37, 2.79, 3.1], [0.37, 3.41, 6.52], [4.94, 0.66, 1.79], [2.8, 2.98, 2.66], [5.53, 3.6, 5.24], [4.9, 6.88, 5.89], [2.45, 4.26, 0.17], [6.4, 2.75, 4.49], [6.01, 0.92, 6.14], [1.3, 5.76, 5.87], [5.3, 5.12, 0.18], [3.0, 7.59, 1.54], [5.57, 7.28, 7.27], [5.76, 1.92, 1.99], [6.63, 2.86, 7.37], [1.42, 0.54, 3.0], [8.17, 5.4, 1.16], [1.27, 3.32, 0.63], [4.75, 6.03, 2.49], [7.01, 5.53, 5.64], [1.06, 8.01, 8.45], [2.05, 1.35, 5.85], [8.47, 7.06, 7.83], [7.29, 5.34, 2.44], [3.03, 1.43, 0.35], [2.92, 0.68, 3.11], [6.79, 7.48, 1.39], [3.53, 3.63, 7.79], [1.78, 2.12, 4.57], [0.76, 7.81, 2.55], [6.53, 8.28, 6.82], [7.03, 3.2, 0.34], [0.65, 1.39, 3.91], [0.65, 4.33, 5.31], [4.12, 2.48, 0.1], [5.91, 3.96, 0.99], [3.46, 1.51, 6.35], [0.96, 6.77, 3.68], [0.74, 5.74, 7.29], [4.79, 4.55, 3.1], [6.26, 4.17, 2.52], [3.92, 3.71, 2.13], [6.9, 5.01, 6.95], [0.15, 8.24, 5.71], [1.61, 8.36, 6.0], [4.86, 2.96, 1.28], [3.69, 8.07, 3.86], [7.82, 7.92, 6.81], [1.03, 7.16, 5.15], [3.52, 6.94, 2.96], [7.07, 1.71, 5.4], [4.62, 0.87, 5.72], [5.54, 8.27, 0.96], [2.88, 6.57, 7.72], [0.66, 1.72, 2.44], [3.02, 3.03, 6.55], [3.42, 0.59, 1.67], [5.74, 3.87, 6.69], [4.48, 4.2, 4.55], [6.94, 1.84, 1.01], [1.62, 2.47, 6.88], [2.75, 5.46, 5.55], [1.21, 5.89, 1.22], [3.79, 5.92, 6.56], [8.33, 4.53, 7.43], [7.44, 6.54, 0.34], [3.72, 6.93, 0.41], [7.15, 8.43, 3.63], [6.8, 6.94, 3.85], [2.36, 6.12, 3.45], [1.49, 7.36, 1.33], [2.09, 5.18, 2.32], [4.58, 4.61, 7.4], [1.54, 2.01, 8.36], [8.32, 4.05, 0.36], [4.66, 7.89, 8.29], [7.8, 8.32, 2.21], [8.03, 5.94, 3.67], [8.01, 0.72, 4.66], [6.08, 6.38, 5.07], [3.04, 4.06, 5.23], [3.37, 0.49, 7.7], [8.17, 1.14, 1.46], [2.22, 7.95, 7.4], [6.31, 6.02, 7.95], [1.84, 5.57, 8.26]], "H": [[4.86, 2.01, 7.95], [3.94, 2.15, 4.23], [6.61, 1.19, 0.19], [6.18, 0.44, 3.58]]}}, "density": {"method": "It's an input.", "g_per_cm3": 3.19}, "pressure": {"method": "The static pressure at that density, in r²SCAN+rVV10 by our DFT code.", "known_error": "It was within 1.5 GPa of VASP's in 19 films. It depends on the quench, and isn't a prediction of a deposited film's stress.", "gpa": 9.3}, "thermal_conductivity": {"method": "Calculated by the harmonic theory of Allen and Feldman, in r²SCAN+rVV10 without spin, by our plane-wave PAW DFT code. That relaxed the cell's atoms again at its volume, to 0.003 eV/Å, and found its force constants by perturbation theory, at 500 eV and the k-point (¼, ¼, ¼). They were interpolated to 4×4×4 wavevectors. The long-ranged forces of the Born charges are left out in this cell, where the filled and empty levels at that k-point, which may be a defect's, lie within 0.5 eV, and the levels there are smeared by 0.05 eV. A mode's diffusivity sums its couplings to the others by the heat flux, and we gave that sum's delta function a Gaussian's standard deviation of 3.2 meV, which is four spacings of the lower half of the modes. The modes have Bose–Einstein statistics, and the structure is frozen at every temperature. Anharmonicity, the long free paths of sound waves, any electrons' heat and a film's interfaces are left out.", "known_error": "It failed its check, and can read far too low. For 17 films of silicon nitride, silicon and carbon at room temperature, it gave a median 0.7 of the measured value, and 0.4 to 1.0 for eight in ten. It told them apart no better than one constant does. Hydrogenated silicon came out at a third of the measured value, and a bulk diamond-like carbon at under a tenth. Three carbon films read 0.8 to 1.5 at room temperature, and 0.4 to 0.9 at 100 K.", "cautions": ["Some of these results are doubtful; see the notes after them."], "at_300_k_w_per_m_k": 2.28, "along_x_y_and_z_at_300_k_w_per_m_k": [2.26, 2.24, 2.35], "by_temperature_w_per_m_k": {"100 K": 0.424, "150 K": 0.876, "200 K": 1.37, "250 K": 1.85, "300 K": 2.28, "400 K": 2.95, "500 K": 3.4, "600 K": 3.71}, "notes_on_the_results": {"cautions": ["In this cell, halving or doubling the Gaussian changes the value at 300 K by 16%.", "In this cell, halving or doubling the Gaussian changes the value at 100 K by 51%."]}}, "run_times": ["r²SCAN+rVV10 relaxation, perturbation theory and Allen–Feldman sums in our DFT code (101 atoms): 301 s on 16 vCPUs (AMD EPYC)."]}